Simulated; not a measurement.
{"formula": "Nb2AlC", "space_group": "P6_3/mmc", "property": "the optical frequencies, with the atoms that move in each", "method": {"name": "lattice dynamics at Γ, starting from the crystal as relaxed in r²SCAN-L", "program": "VASP 6.6.1", "run_in": "r²SCAN-L", "as_run": ["VASP calculated the vibrations at Γ from displacements in r²SCAN-L, for the relaxed crystal."], "in_general": "The harmonic frequencies at the zone centre of the primitive cell are calculated in the ground state's own method and magnetic order, for a metal or an insulator. They leave out the longitudinal shift, anharmonicity and the rest of the zone, so they can't show that a crystal is stable. Against 15 or more crystals' measurements, r²SCAN's and HSE06's highest frequency was typically 2 or 3% off, more if soft. Our DFT code gives the force constants, or VASP the forces on displaced atoms, from which our own scripts take them. The scripts impose the crystal's symmetry and the acoustic sum rule, and find the modes."}, "notes": ["VASP calculated the vibrations at Γ from displacements in r²SCAN-L, for the relaxed crystal."], "values": {"lowest_optical_vibration_at_Γ_in_cm⁻¹": 85, "highest_vibration_at_Γ_without_the_longitudinal_shift_in_cm⁻¹": 621}, "structure": {"cell": {"a": 3.107, "c": 13.906}, "sites": [["Nb", "4f", "1/3", "2/3", 0.5902], ["Al", "2c", "1/3", "2/3", 0.25], ["C", "2a", 0, 0, 0]], "relaxed_in": "r²SCAN-L", "starting_structure": "a calculated one from the Materials Project"}, "notes_on_the_results": {"notes": ["Optical vibrations at Γ in cm⁻¹, each with the element that has the largest share of its kinetic energy: 85 (×2, 94% Nb), 125 (94% Nb), 142 (×2, 59% Nb), 172 (×2, 100% Nb), 187 (×2, 88% Al), 196 (×2, 59% Al), 214 (82% Nb), 254 (100% Nb), 339 (82% Al), 353 (88% Al), 599 (94% C), 601 (94% C), 621 (×2, 94% C), 621 (×2, 94% C).", "Each element's frequency in cm⁻¹, if one of its atoms moved in every primitive cell, all in step, with the other atoms held, as a root mean square over sites and directions: Nb 186, Al 237 and C 597. That leaves out the forces between an atom and its own copies, the nearest 3.1 Å away, so an atom that moved alone could be far faster. The root mean square of all the frequencies at Γ, with the three acoustic ones as zero, is 347 cm⁻¹."]}, "run_times": {"this_calculation": ["VASP, r²SCAN-L forces in one displaced cell for Γ phonons, 8 runs (8 atoms, 1,024 k-points): 5.2 to 16 min each on 16 vCPUs (AMD EPYC), summing to 82 min."]}}